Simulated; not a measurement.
{"formula": "FeNbO4", "space_group": "P2/c", "property": "lattice thermal conductivity", "of": {"temperature_K": 300}, "method": {"name": "the phonons' Boltzmann equation with three-phonon, four-phonon and isotope scattering but none by spins, and wave-like tunnelling between branches, on forces from r²SCAN+U", "program": "The DFT code, phono3py 4.13 and FourPhonon 1.3, with our own scripts for the force constants", "known_error": "In our test of r²SCAN near 300 K on 44 crystals that are bonded in three dimensions, it lay typically 13% above single crystals' measured values and 50% above polycrystals', and one in ten was off by a factor of 2. None of those was a metal or a magnet, or held hydrogen."}, "notes": ["The conductivity is a mean over directions, for the perfect lattice as it is at 0 K, whether or not that survives to this temperature.", "The force constants were fitted to the forces in 58 randomly displaced supercells, with Born charges found by perturbation theory with PBEsol+U, on the crystal as relaxed in that, with a U of 3.5 eV on Fe.", "The forces are those of the antiferromagnetic state that was calculated, at 0 K. Heat that the spins carry is left out, and so is their scattering of phonons. That scattering would lower the lattice's part, above all where the spins are disordered. In our test at 300 K, MnF₂, MnO and MnTe, and NiO and Fe₂O₃ with a U, came out at 0.7 to 1.4 times their measured conductivities, but Cr₂O₃ at 3.4 times.", "The strongest bonds set the cubic forces' share, which says little of a loosely held atom.", "The carriers' medians are weighted by the heat that each mode carries, and that of the free path needn't be the product of the other two. These medians follow whichever modes still carry the heat, so more scattering can raise them.", "Branches are counted from the lowest at each wavevector.", "The phonons' mesh has 729 wavevectors, and a listed mode's share of the heat is that of all its equivalent wavevectors together. The modes nearest Γ also stand for the longer waves that the mesh misses, so their shares, and those of the lowest frequencies, depend on the mesh.", "Tunnelling between branches is in the conductivity, and is left out of the shares of the heat and of the medians.", "The grains' walls are taken to scatter every phonon. The values by axis within one grain have the bulk crystal's tunnelling.", "The heat capacity and the diffusivity too are the vibrations' alone.", "Wavevectors q are in the reciprocal axes of the conventional cell.", "The remaining notes are on the crystal's structure and ground state.", "In our tests on oxides, the gap in r²SCAN with a U missed measured ones by 0.5 eV on average, and was about as often too wide as too narrow.", "r²SCAN+U can choose the wrong magnetic order, or give one to a crystal that really has none."], "structure": {"cell": {"a": 4.667, "b": 5.631, "c": 4.994, "beta": 90.55}, "sites": [["Fe", "2e", 0, 0.1695, 0.25], ["Nb", "2f", 0.5, 0.684, 0.25], ["O", "4g", 0.2315, 0.1153, 0.917], ["O", "4g", 0.275, 0.3873, 0.4237]], "relaxed_in": "r²SCAN+U (U = 2.5 eV on Fe)", "starting_structure": "a measured one from the Crystallography Open Database"}, "values": {"conductivity_W_per_m_K": 8.0, "conductivity_by_axis_W_per_m_K": {"a": 8.6, "b": 5.6, "c": 9.8}, "isotopically_pure_conductivity_W_per_m_K": 8.0, "conductivity_in_100_nm_grains_W_per_m_K": 5.6, "conductivity_by_axis_within_one_100_nm_grain_W_per_m_K": {"a": 5.9, "b": 3.9, "c": 7.0}, "frequency_below_which_heat_is_carried_in_100_nm_grains_cm-1": {"50%": 113, "90%": 306}, "percent_of_heat_by_the_lowest_three_branches_in_100_nm_grains": 58, "lattice_thermal_diffusivity_mm2_per_s": 2.8, "isochoric_heat_capacity_MJ_per_m3_K": 2.86, "heat_carriers": {"median_free_path_nm": 27, "median_speed_km_per_s": 3.4, "median_lifetime_ps": 6.8, "percent_of_heat_capacity_that_carries_half_the_heat": 0.97}, "frequency_below_which_heat_is_carried_cm-1": {"50%": 86, "90%": 267}, "percent_of_heat_by_frequency_cm-1": {"0 to 50": 23, "50 to 100": 36, "100 to 150": 14, "150 to 200": 10, "200 to 250": 6, "250 to 300": 4, "300 to 350": 2, "over 350": 5}, "percent_of_heat_by_branch": {"1": 24, "2": 22, "3": 24, "4": 3, "5": 4, "6": 3, "7 to 36": 19}, "modes_that_carry_the_most_heat": [{"branch": 3, "at": "q = (1/9, 0, 0)", "equivalent_wavevectors": 2, "frequency_cm-1": 58, "speed_km_per_s": 7.2, "lifetime_ps": 33, "percent_of_heat": 4.0}, {"branch": 3, "at": "q = (0, 0, 1/9)", "equivalent_wavevectors": 2, "frequency_cm-1": 58, "speed_km_per_s": 7.7, "lifetime_ps": 25, "percent_of_heat": 3.2}, {"branch": 1, "at": "q = (1/9, 1/9, 0)", "equivalent_wavevectors": 4, "frequency_cm-1": 35, "speed_km_per_s": 3.4, "lifetime_ps": 70, "percent_of_heat": 2.9}, {"branch": 3, "at": "q = (0, 1/9, 0)", "equivalent_wavevectors": 2, "frequency_cm-1": 47, "speed_km_per_s": 7.1, "lifetime_ps": 27, "percent_of_heat": 2.5}, {"branch": 1, "at": "q = (0, 1/9, 1/9)", "equivalent_wavevectors": 4, "frequency_cm-1": 40, "speed_km_per_s": 3.9, "lifetime_ps": 39, "percent_of_heat": 2.1}, {"branch": 2, "at": "q = (0, 0, 1/9)", "equivalent_wavevectors": 2, "frequency_cm-1": 33, "speed_km_per_s": 4.4, "lifetime_ps": 46, "percent_of_heat": 1.9}, {"branch": 3, "at": "q = (0, 1/9, 1/9)", "equivalent_wavevectors": 4, "frequency_cm-1": 72, "speed_km_per_s": 6.9, "lifetime_ps": 11, "percent_of_heat": 1.9}, {"branch": 2, "at": "q = (1/9, 0, 0)", "equivalent_wavevectors": 2, "frequency_cm-1": 34, "speed_km_per_s": 4.2, "lifetime_ps": 42, "percent_of_heat": 1.7}], "heat_capacity_weighted_anharmonic_linewidth_percent_of_frequency": 2.1, "cubic_forces_at_classical_thermal_displacements_percent_of_harmonic": 14, "four_phonon_percent_of_heat_carrying_phonons_scattering": 4, "tunnelling_percent_of_conductivity": 7}, "ground_state": {"method": "r²SCAN+U", "program": "dft", "energy_above_hull_meV_per_atom": 0, "magnetic_order": "antiferromagnetic"}, "notes_on_the_results": {"notes": ["The conductivity would be 4% higher without four-phonon scattering, and 1% higher in the relaxation-time approximation.", "Our own correction for the longest sound waves, which phono3py's mesh samples poorly, gives 13% of the conductivity.", "Tunnelling isn't calculated again for the mean values without four-phonon scattering, with one isotope of each element and in grains, but is held at 0.53 W/(m K).", "By the fitted force constants, the lowest optical mode at Γ is 139 cm⁻¹, moving the atoms mostly along a, with 69% of its kinetic energy on Nb and 24% on Fe; and the lowest mode of the waves that double the cell, at q = (0, 1/2, 0), is 71 cm⁻¹, moving the atoms mostly along a, with 61% of its kinetic energy on Nb, 27% on Fe and 12% on O.", "A separate calculation of its harmonic spectrum, by frozen waves, found no imaginary mode at its own wavevectors."]}, "run_times": {"this_property": ["Drawing of randomly displaced supercells: 2 s on 4 vCPUs (AMD EPYC).", "r²SCAN+U single point, 62 runs (spin-polarised): from 24 s (96 atoms, 4 k-points) to 76 s (120 atoms, 6 k-points) on 16 vCPUs (AMD EPYC), summing to 42 min.", "PBEsol+U single point (24 atoms, 36 k-points, spin-polarised): 18 s on 4 vCPUs (AMD EPYC).", "PBEsol+U single point (24 atoms, 150 k-points, spin-polarised): 21 s on 16 vCPUs (AMD EPYC).", "PBEsol+U relaxation (24 atoms, 36 k-points, spin-polarised, 5 steps): 13 s on 16 vCPUs (AMD EPYC).", "PBEsol+U single point with band energies, 3 runs (24 atoms, 150 k-points, spin-polarised): from 23 s (bands at 38 k-points) to 33 s (bands at 93 k-points) on 16 vCPUs (AMD EPYC), summing to 81 s.", "PBEsol+U DFPT permittivity and Born charges with their ground state (24 atoms, 75 k-points, 144-point k-mesh for the field's response in a reduced basis, spin-polarised): 5.1 min on 16 vCPUs (AMD EPYC).", "phono3py and FourPhonon, phonon Boltzmann transport with three-phonon scattering and randomly sampled four-phonon processes, after a fit of force constants to given forces (12 atoms, 729 three-phonon q-points): 6.0 min on 16 vCPUs (AMD EPYC).", "Together these used 15 vCPU-hours."]}}